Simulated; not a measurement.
{"formula": "WN2", "space_group": "Fd-3m", "property": "surface energy and band edges", "of": {"face": "(3 1 1)", "termination": "half a plane of N, with W at 0.32 Å beneath it as cut"}, "method": {"name": "r²SCAN on a slab, with HSE06 for the band edges that are marked so", "program": "dft", "known_error": "In our tests on ten faces, ionisation energies were on average 0.4 eV off in HSE06 and 0.8 in r²SCAN, and up to 1.1 and 1.7 too low (MgO), and seven faces' affinities 0.3 and 0.4 eV off on average, and up to 0.9 and 1.2; the surface energy is untested."}, "notes": ["The band edges given are the crystal's own.", "The surface stress is rough: in our test on one face of a metal, it went from 0.8 to 1.9 N/m with the mesh and the thickness.", "The cut leaves half of one plane on each side, and a face that ends in a whole plane can have very different values.", "The cut breaks 5.0 W–N (1.84 Å) bonds per nm², for the two new faces together.", "The slab is bare and stoichiometric. A learned potential (PET-OMat) chose its cut and starting positions, from which r²SCAN relaxed it, with its middle held. A reconstruction may have been missed.", "The values leave out spin–orbit coupling."], "caution": "Some of these results are doubtful; see the notes after them.", "structure": {"origin_choice": 2, "cell": {"a": 8.504}, "sites": [["W", "8a", 0.125, 0.125, 0.125], ["N", "16c", 0, 0, 0]], "relaxed_in": "r²SCAN", "starting_structure": "a calculated one from the Materials Project", "slab": {"atoms": 84, "thickness_A": 17.9, "surface_cell": {"a": 6.01, "b": 19.94, "gamma": 90.0}}}, "values": {"surface_energy_J_per_m2": 1.53, "ionisation_energy_eV": 5.59, "electron_affinity_eV": 4.63, "ionisation_energy_hse06_eV": 5.88, "electron_affinity_hse06_eV": 4.48, "work_function_eV": 5.3, "gap_at_face_eV": 0.0, "tensile_surface_stress_averaged_over_directions_N_per_m": 2.4, "outer_atoms_move_out_from_slab_middle_A": {"N": -3.33}}, "ground_state": {"method": "r²SCAN", "program": "dft", "energy_above_hull_meV_per_atom": 166, "magnetic_order": "none"}, "notes_on_the_results": {"notes": ["Relaxing forms new W–N bonds of 1.85 Å in place of severed ones.", "It moves N atoms by up to 3.5 Å, so the values are of a face that has rearranged, and may no longer end as it was cut.", "The face has states of its own at the Fermi level. Moments or a larger reconstruction could open a gap and lower the energy.", "HSE06 was run on a mesh that is coarse for a slab with no gap, so its band edges are less sure.", "Another cut of this face, which the learned potential puts about as low or lower, wasn't calculated to the end or failed a check.", "The remaining notes are on the crystal's structure and ground state.", "The crystal's relaxation moved far from the starting structure.", "The crystal's relaxation began in space group I-42d with 6 atoms in the primitive cell, and ended within 0.03 Å of the higher symmetry of space group Fd-3m.", "Another structure of this formula, one from the Materials Project in space group P6_3/mmc, lies 59 meV per atom below the crystal.", "At its size, the gap in r²SCAN is typically 20 to 40% too narrow, by our tests, and can be under half the real one."]}, "run_times": {"this_property": ["The learned potential PET-OMat, first guess at the structure, which DFT may not use (6 atoms): 8 s on 4 vCPUs (AMD EPYC).", "The learned potential PET-OMat, screening and relaxations of candidate slabs, 3 runs (at most 128 atoms): from 2.1 min (1 face) to 5.8 min (7 faces) on 16 vCPUs (AMD EPYC), summing to 11 min.", "r²SCAN relaxation in a fixed cell, 7 runs (cell with vacuum): from 58 s (48 atoms, 9 k-points, 8 steps) to 3.2 min (84 atoms, 12 k-points, 7 steps) on 16 vCPUs (AMD EPYC), summing to 13 min.", "r²SCAN single point, 19 runs: from 13 s (36 atoms, 6 k-points, cell with vacuum) to 5.5 min (84 atoms, 30 k-points, cell with vacuum) on 16 vCPUs (AMD EPYC), summing to 26 min.", "r²SCAN single point, 5 runs: from 12 s (6 atoms, 175 k-points) to 42 s (6 atoms, 1,134 k-points) on 4 vCPUs (AMD EPYC), summing to 1.9 min.", "r²SCAN single point with band energies, 3 runs (cell with vacuum): from 86 s (60 atoms, 15 k-points, bands at 17 k-points) to 4.1 min (84 atoms, 27 k-points, bands at 11 k-points) on 16 vCPUs (AMD EPYC), summing to 7.6 min.", "r²SCAN single point with band energies (6 atoms, 5×5×5 k-mesh, bands at 1 k-point): 7 s on 4 vCPUs (AMD EPYC).", "HSE06 single point with band energies (6 atoms, 5×5×5 k-mesh, bands at 1 k-point): 19 s on 16 vCPUs (AMD EPYC).", "HSE06 single point (6 atoms, 5×5×5 k-mesh): 19 s on 16 vCPUs (AMD EPYC).", "HSE06 single point, 3 runs (cell with vacuum): from 89 s (48 atoms, 4 k-points) to 13 min (60 atoms, 8 k-points) on 16 vCPUs (AMD EPYC), summing to 16 min.", "Together these used 20 vCPU-hours.", "These runs were for 6 cuts of its faces together."]}}